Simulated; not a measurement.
{"material": "amorphous SiO₂/largely crystalline HfO₂ with an oxide layer of 75% Ba and 25% La", "family": "dipole layers between amorphous silica and largely crystalline hafnia", "design": {"dopant": "Ba", "codopant": "La", "share": 25}, "added_cations_1e14_per_cm2": {"Ba": 5.44, "La": 1.81}, "method": "Learned potentials made this structure. NEP89 quenched the two films, and PET-MAD relaxed them, and then, with every mass set to 25 u, melted the middle of the stack at 5000 K, held it at 3200 K for 4.5 ps, cooled it to 1400 K in 9 ps and then to 100 K, and relaxed it. r²SCAN at 500 eV (PAW, Γ point, dipole correction) then relaxed it for up to 12 steps, towards 0.12 eV/Å. Atoms tagged 0 stayed where the potentials put them, and those tagged 2 moved as one body. The undoped stacks' and crystalline oxides' values were calculated beforehand in the DFT code, with the same PAW files. A threshold shift is the vacuum step of a blank, which is the same stack with a layer of HfO₂, less this stack's.", "check_against_measurements": "This method missed its check: for six elements, differences between mean shifts were 0.32 V off, where 0.25 was allowed and predicting no change gives 0.44. That supports a large change's direction, and not its size. The other quantities are unchecked. No measured shift was compared for Ba.", "limits": "There is no silicon channel, gate metal or fixed charge, and the layer was put at the interface by hand. The potentials have no explicit long-range electrostatics. PET-MAD's energies favour large dipoles more than r²SCAN's do, so it probably exaggerates differences between layers. The slab's free faces can set its gap. The melt's height is fixed by an assumed volume for each oxide, which the added thickness mostly repeats.", "note": "This is one small glass. Its step scatters from glass to glass by 0.6 to 1.2 V, depending on the layer, so only the mean of many is a prediction. A state's shares are as the DFT code divides it among the atoms, and another division would give other shares.", "zero_of_the_shifts": "The blank only adds HfO₂ to HfO₂, which should shift nothing, yet its vacuum step lies 0.26 ± 0.05 V from that of the stack with no layer, for an unknown cause. So the zero of these shifts is unsure by about that much, and those from the blank were mostly more negative than the measured ones.", "threshold_shift_of_all_cells_V": {"mean": -1.266, "standard_error": 0.076, "cells": 128, "mean_from_the_stack_with_no_layer": -1.001}, "r2SCAN": {"vacuum_step_hafnia_less_silica_eV": -0.93, "slab_gap_eV": 4.3, "highest_filled_state_shares": {"O": 0.96, "Si": 0.0, "Hf": 0.04, "Ba": 0.0, "La": 0.0}, "lowest_empty_state_shares": {"O": 0.58, "Si": 0.06, "Hf": 0.13, "Ba": 0.13, "La": 0.1}, "threshold_shift_V": -0.125, "largest_force_left_eV_per_angstrom": 0.197, "dopants": {"Ba": {"effective_coordination_number": 5.9, "oxygen_bond_angstrom": 2.753, "share_of_its_oxygens_on_Si": 0.5, "share_of_its_oxygens_on_Hf": 0.77}, "La": {"effective_coordination_number": 5.82, "oxygen_bond_angstrom": 2.412, "share_of_its_oxygens_on_Si": 0.5, "share_of_its_oxygens_on_Hf": 0.6}}, "Si_O_Si_bridges": 42, "oxygens_on_one_Si": 13, "O_O_bonds": 0}, "structure_from_the_learned_potentials": {"cell_angstrom": [10.5, 10.5, 30.0], "elements": "O Si O O O Si Si Si Si O O Si O O Si O O Si O O O Si O O O O O Si Si Si O O O O O Si O Si O Si O O O Si Si O O O Si Si O O Si O Si O O O O O O Si O O Si O O O O O O Si Hf O O Hf O Hf O Hf O O Hf O Hf O O O O O Hf Hf Hf O O Hf O O O Hf O Hf O Hf O O O O Hf Hf Hf Hf O Hf O O O Hf O O O O O Hf O Hf O O O O Hf O O O O Hf O O O O O Hf O O Ba Ba O O Ba La O Ba O O O O Ba Ba La O O", "tags": "00010110100001111010110111100011010001011100000110011110100001100101011122221121112222111111222122112222111122111222211221212211111221112122221111111111111111111", "positions_angstrom": [[9.705, 2.914, 5.42], [5.353, 4.503, 6.831], [2.316, 9.972, 5.945], [6.271, 3.623, 10.726], [0.91, 6.389, 7.761], [3.894, 4.345, 16.715], [6.791, 9.791, 11.006], [0.956, 6.766, 6.162], [0.129, 6.717, 11.282], [6.154, 0.969, 8.027], [7.594, 1.298, 5.858], [10.492, 2.656, 8.571], [0.578, 3.699, 7.475], [8.475, 6.356, 14.244], [4.963, 2.674, 11.132], [1.223, 7.053, 10.12], [1.909, 9.762, 10.34], [9.18, 1.547, 6.197], [7.498, 8.824, 9.943], [6.654, 5.392, 6.452], [1.364, 3.211, 11.527], [1.922, 9.087, 11.822], [1.204, 1.643, 8.948], [9.556, 10.494, 13.211], [9.779, 8.345, 15.34], [5.401, 10.154, 10.257], [10.139, 5.178, 11.794], [7.882, 5.614, 7.457], [3.874, 9.891, 6.482], [2.011, 6.292, 8.946], [5.483, 4.026, 16.372], [6.618, 6.236, 10.22], [5.508, 2.968, 6.314], [2.135, 5.631, 12.079], [10.183, 0.298, 5.847], [0.75, 9.684, 6.41], [4.953, 0.424, 5.779], [7.829, 7.279, 9.734], [9.308, 1.839, 7.795], [2.443, 4.382, 11.145], [10.121, 0.347, 10.504], [3.899, 3.838, 11.5], [0.666, 5.363, 5.338], [6.073, 1.426, 6.461], [3.725, 6.947, 6.644], [9.153, 5.271, 6.613], [5.13, 4.514, 8.452], [2.31, 4.815, 9.575], [10.298, 3.598, 11.367], [10.303, 4.247, 6.154], [4.221, 5.457, 6.186], [9.884, 3.447, 9.822], [0.859, 0.097, 9.43], [7.717, 0.58, 11.351], [6.345, 4.737, 9.559], [3.804, 10.355, 8.046], [9.431, 2.461, 12.181], [2.442, 7.147, 5.708], [4.506, 8.368, 6.407], [0.769, 9.697, 8.044], [0.193, 8.203, 5.944], [9.675, 6.697, 15.349], [6.481, 9.016, 12.393], [7.91, 7.113, 8.108], [4.909, 0.551, 8.995], [0.626, 6.027, 15.137], [7.689, 4.542, 8.678], [4.409, 1.881, 9.816], [3.37, 6.848, 8.24], [0.654, 7.98, 12.285], [9.176, 7.094, 10.612], [9.266, 0.791, 11.848], [0.815, 6.624, 24.223], [0.807, 2.622, 22.655], [0.815, 5.147, 22.839], [4.313, 1.37, 24.235], [3.899, 8.441, 18.22], [4.365, 5.126, 20.079], [2.565, 5.473, 24.655], [6.266, 0.226, 19.308], [7.713, 4.134, 18.635], [6.06, 9.198, 20.958], [6.062, 4.033, 23.129], [6.065, 0.222, 24.662], [0.811, 1.367, 24.235], [7.811, 10.4, 22.841], [2.371, 9.026, 20.981], [5.805, 0.95, 17.429], [7.781, 1.596, 18.935], [7.432, 9.133, 18.746], [0.896, 3.43, 20.263], [0.98, 7.497, 20.547], [7.814, 6.623, 24.226], [4.31, 7.871, 22.648], [0.813, 10.402, 22.834], [0.607, 9.701, 14.501], [2.562, 2.664, 24.61], [7.808, 2.623, 22.65], [8.196, 6.466, 19.619], [6.772, 2.792, 17.401], [6.066, 7.913, 24.603], [7.812, 1.372, 24.234], [4.314, 10.398, 22.846], [2.563, 4.032, 23.134], [6.116, 1.53, 20.85], [7.953, 2.561, 15.899], [4.674, 3.121, 19.186], [0.542, 0.599, 15.808], [6.063, 9.285, 23.131], [9.562, 9.288, 23.12], [6.93, 7.603, 13.782], [3.991, 1.99, 20.609], [1.772, 10.286, 12.922], [4.314, 6.618, 24.23], [2.557, 7.916, 24.6], [9.556, 2.668, 24.611], [7.809, 7.873, 22.64], [9.644, 5.556, 18.671], [2.79, 3.986, 21.002], [9.564, 5.478, 24.653], [4.312, 5.147, 22.84], [9.478, 3.43, 20.948], [9.564, 7.918, 24.59], [7.556, 2.996, 20.447], [4.31, 2.619, 22.65], [2.562, 9.284, 23.126], [2.926, 3.077, 16.587], [2.045, 1.822, 19.848], [5.491, 6.797, 19.972], [2.887, 6.67, 20.215], [7.811, 8.112, 20.491], [9.564, 0.224, 24.651], [6.063, 5.472, 24.654], [0.382, 5.557, 20.358], [3.402, 5.542, 15.716], [4.152, 8.392, 20.217], [2.558, 0.221, 24.654], [6.042, 4.234, 21.055], [7.813, 5.15, 22.838], [0.815, 7.872, 22.637], [6.06, 2.664, 24.604], [9.561, 4.035, 23.134], [0.422, 7.326, 18.558], [9.077, 6.101, 16.77], [8.28, 10.318, 16.43], [4.399, 10.321, 13.61], [3.89, 5.294, 18.088], [5.54, 6.298, 13.709], [6.346, 6.813, 17.463], [2.306, 7.172, 17.188], [0.294, 3.855, 18.383], [2.867, 0.683, 17.586], [4.248, 0.144, 19.72], [5.306, 1.909, 12.485], [3.335, 8.424, 12.167], [2.267, 8.667, 15.22], [6.748, 3.883, 13.831], [0.362, 3.294, 15.825], [3.07, 6.694, 13.756], [6.52, 8.602, 15.343], [9.65, 8.728, 20.932]]}, "structure_after_r2SCAN": {"cell_angstrom": [10.5, 10.5, 30.0], "elements": "O Si O O O Si Si Si Si O O Si O O Si O O Si O O O Si O O O O O Si Si Si O O O O O Si O Si O Si O O O Si Si O O O Si Si O O Si O Si O O O O O O Si O O Si O O O O O O Si Hf O O Hf O Hf O Hf O O Hf O Hf O O O O O Hf Hf Hf O O Hf O O O Hf O Hf O Hf O O O O Hf Hf Hf Hf O Hf O O O Hf O O O O O Hf O Hf O O O O Hf O O O O Hf O O O O O Hf O O Ba Ba O O Ba La O Ba O O O O Ba Ba La O O", "tags": "00010110100001111010110111100011010001011100000110011110100001100101011122221121112222111111222122112222111122111222211221212211111221112122221111111111111111111", "positions_angstrom": [[9.705, 2.914, 5.42], [5.353, 4.503, 6.831], [2.316, 9.972, 5.945], [6.179, 3.626, 10.727], [0.91, 6.389, 7.761], [3.072, 3.973, 16.286], [6.696, 9.761, 10.993], [0.956, 6.766, 6.162], [0.246, 6.608, 11.289], [6.154, 0.969, 8.027], [7.594, 1.298, 5.858], [10.492, 2.656, 8.571], [0.578, 3.699, 7.475], [7.978, 5.948, 13.82], [4.854, 2.688, 11.094], [1.281, 7.115, 10.098], [1.81, 9.877, 10.453], [9.18, 1.547, 6.197], [7.528, 8.749, 10.076], [6.654, 5.392, 6.452], [1.3, 3.18, 11.514], [1.841, 9.212, 11.932], [1.204, 1.643, 8.948], [9.289, 10.29, 12.926], [8.985, 7.936, 14.9], [5.338, 10.062, 10.184], [10.038, 5.107, 11.798], [7.882, 5.614, 7.457], [3.874, 9.891, 6.482], [2.011, 6.292, 8.946], [4.641, 3.54, 16.006], [6.662, 6.208, 10.246], [5.508, 2.968, 6.314], [1.876, 5.673, 11.959], [10.183, 0.298, 5.847], [0.75, 9.684, 6.41], [4.953, 0.424, 5.779], [7.906, 7.232, 9.757], [9.308, 1.839, 7.795], [2.336, 4.368, 11.116], [9.968, 0.36, 10.339], [3.813, 3.898, 11.509], [0.666, 5.363, 5.338], [6.073, 1.426, 6.461], [3.725, 6.947, 6.644], [9.153, 5.271, 6.613], [5.13, 4.514, 8.452], [2.251, 4.792, 9.548], [10.215, 3.549, 11.368], [10.303, 4.247, 6.154], [4.221, 5.457, 6.186], [9.848, 3.424, 9.811], [0.807, 0.109, 9.416], [7.539, 0.638, 11.188], [6.346, 4.736, 9.562], [3.804, 10.355, 8.046], [9.376, 2.364, 12.144], [2.442, 7.147, 5.708], [4.506, 8.368, 6.407], [0.769, 9.697, 8.044], [0.193, 8.203, 5.944], [8.872, 6.279, 15.146], [6.345, 9.08, 12.419], [7.91, 7.113, 8.108], [4.909, 0.551, 8.995], [-0.251, 5.517, 15.394], [7.689, 4.542, 8.678], [4.358, 1.879, 9.781], [3.37, 6.848, 8.24], [0.637, 7.956, 12.295], [9.3, 7.011, 10.53], [9.094, 0.752, 11.669], [-0.422, 6.295, 23.855], [-0.431, 2.293, 22.287], [-0.423, 4.818, 22.471], [3.076, 1.041, 23.867], [2.98, 8.097, 17.868], [3.204, 4.748, 19.708], [1.327, 5.144, 24.287], [5.091, -0.156, 18.963], [6.681, 3.682, 18.266], [4.847, 8.86, 20.623], [4.825, 3.704, 22.761], [4.828, -0.108, 24.293], [-0.426, 1.038, 23.867], [6.574, 10.071, 22.473], [1.161, 8.652, 20.598], [4.72, 0.588, 17.058], [6.719, 1.128, 18.646], [6.25, 8.722, 18.488], [-0.298, 3.077, 19.904], [-0.274, 7.198, 20.143], [6.576, 6.294, 23.858], [3.072, 7.542, 22.279], [-0.424, 10.073, 22.465], [0.04, 9.315, 14.275], [1.324, 2.334, 24.241], [6.571, 2.294, 22.281], [7.007, 6.064, 19.161], [5.928, 2.278, 16.999], [4.828, 7.584, 24.235], [6.575, 1.042, 23.865], [3.077, 10.069, 22.478], [1.326, 3.702, 22.765], [4.924, 1.185, 20.46], [7.201, 2.063, 15.602], [3.387, 2.751, 18.888], [-0.221, 0.06, 15.725], [4.825, 8.956, 22.763], [8.325, 8.958, 22.751], [6.761, 7.67, 13.783], [2.757, 1.602, 20.281], [1.495, 10.25, 13.131], [3.076, 6.289, 23.862], [1.319, 7.587, 24.232], [8.318, 2.338, 24.243], [6.571, 7.544, 22.272], [8.475, 5.173, 18.256], [1.566, 3.683, 20.634], [8.327, 5.149, 24.285], [3.075, 4.818, 22.472], [8.277, 3.135, 20.6], [8.326, 7.589, 24.222], [6.376, 2.632, 20.097], [3.072, 2.29, 22.282], [1.324, 8.955, 22.757], [2.029, 2.774, 16.131], [0.823, 1.451, 19.526], [4.368, 6.444, 19.741], [1.702, 6.336, 19.638], [6.508, 7.613, 20.17], [8.327, -0.106, 24.283], [4.826, 5.142, 24.286], [-0.809, 5.252, 19.926], [2.735, 5.233, 15.303], [2.982, 8.034, 19.867], [1.321, -0.108, 24.286], [4.864, 3.878, 20.677], [6.575, 4.821, 22.47], [-0.422, 7.543, 22.268], [4.823, 2.335, 24.236], [8.324, 3.706, 22.766], [-0.758, 7.111, 18.15], [7.863, 5.896, 16.4], [8.012, 9.719, 16.887], [4.453, 10.483, 13.907], [3.028, 4.916, 17.675], [5.264, 6.433, 13.841], [5.228, 6.614, 17.072], [1.324, 6.645, 16.994], [-0.86, 3.464, 18.008], [1.961, 0.339, 17.181], [3.066, -0.223, 19.384], [5.142, 1.891, 12.432], [3.295, 8.646, 12.281], [1.528, 8.174, 15.122], [6.272, 3.948, 13.753], [-0.488, 2.778, 15.423], [2.947, 6.789, 13.66], [6.178, 8.67, 15.285], [8.378, 8.31, 20.542]]}, "run_times": ["melt and quench of 2 cells with the learned potential PET-MAD, 64 runs (161 atoms): 2,527 to 5,559 s each on 4 vCPUs (AMD EPYC, Intel Xeon).", "r²SCAN relaxation, 128 runs (161 atoms): 138 to 1,475 s each on 16 vCPUs (AMD EPYC, Intel Xeon).", "HSE06 single point, 4 runs (161 atoms): 414 to 770 s each on 16 vCPUs (AMD EPYC, Intel Xeon)."]}